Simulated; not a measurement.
{"material": "amorphous B₃₇Al₂₉Si₂₅Ti₉ oxide", "family": "silicate glasses and oxynitrides", "design": {"base": "B", "second": "Ti", "second_percent": 9, "third": "Si", "third_percent": 25, "fourth": "Al", "fourth_percent": 29, "nitrogen": 0}, "nominal_atomic_percent": {"Al": 10.86, "B": 13.86, "O": 62.55, "Si": 9.36, "Ti": 3.37}, "method": "The learned potential PET-MAD-S 1.6 cooled 6 melts of about 98 atoms (starting temperature 3800 to 4500 K) at 100 to 120 K/ps, with its pressure corrected to DFT's, to 45% of their starting temperature, and then to 300 K in a few ps. r²SCAN+rVV10 then relaxed each glass's atoms and volume at 0 K. Springs kept the hot anions from pairing. So fast a quench leaves more disorder than a real glass has, and the composition may really crystallise or unmix. VASP then calculated the cells in r²SCAN+rVV10 at one k-point, without spin. A cell counts as relaxed if no force is over 0.15 eV/Å. A learned potential proposes how the ions follow a strain or a field, and directions in which it slides are pinned. That can leave one cell's modulus a fifth too high. The moduli are Voigt's averages, an upper bound. Neighbours are counted within 1.32 times the cation's usual distance to its three nearest anions, and their means are over the cations. The mean bond length averages each kind of bond's median. The formation energy is from the elements' crystals and molecules, whose runs had their own cutoff and k-meshes, with no correction. The electrons' responses are plain r²SCAN's. The spectrum is of independent electrons on a finer mesh, with the empty bands raised by HSE06's shift. Tauc's line is fitted where α is 30,000 to 100,000 per cm, and no gap is given where it ends well below the cells' lowest transitions. The index is at 633 nm, from ε∞ in a finite field, with that spectrum's dispersion.", "check_against_measurements": {"summary": "Against measurements on dense films and bulk glasses of oxides and oxynitrides, this method's mean error, and its root-mean-square error in a change, were: density 1% low and 5% (45 cases); Young's modulus 18% low and 21% (29 cases); index 1% high and 3% (34 cases); dielectric constant κ 3% low and 37% (76 cases); Tauc gap 13% low and 23% (31 cases, and 1 with no value). Over amorphous materials of all sorts, they were 1% high and 2% for 50 bond lengths, and 1% high and 13% for 53 coordination numbers. No formation energy or thermal conductivity was compared.", "properties": {"density": {"bar": "met", "least_change_taken_as_resolved": "12%"}, "Young's modulus": {"bar": "missed, with an error in a change of 21% (23% among films), against a bar of 11% and 64% for predicting no change", "least_change_taken_as_resolved": "26%"}, "refractive index": {"bar": "missed, with an error in a change of 4.1% among films, against a bar of 3.5% and 19% for predicting no change", "least_change_taken_as_resolved": "7%"}, "dielectric constant κ": {"bar": "missed, with an error in a change of 37% (45% among films), against a bar of 15% and 90% for predicting no change", "least_change_taken_as_resolved": "57%"}, "Tauc gap": {"bar": "missed, with an error in a change of 23%, against a bar of 9% and 39% for predicting no change", "least_change_taken_as_resolved": "26%"}, "mean bond length": {"bar": "missed, with an error in a change of 2.7% among films, against a bar of 2% and 22% for predicting no change", "least_change_taken_as_resolved": "4%"}, "mean coordination number": {"bar": "missed, with an error in a change of 13% (15% among films), against a bar of 10% and 69% for predicting no change", "least_change_taken_as_resolved": "17%"}}}, "density_g_per_cm3": {"mean": 2.377, "standard_error": 0.042, "cells": 6}, "youngs_modulus_gpa": {"mean": 62.714, "standard_error": 3.279, "cells": 6}, "refractive_index": {"mean": 1.573, "standard_error": 0.022, "cells": 4}, "static_dielectric_constant": {"mean": 5.265, "standard_error": 0.289, "cells": 4}, "tauc_gap_ev": {"mean": 4.157, "standard_error": 0.11, "cells": 4}, "mean_coordination": {"mean": 3.86, "standard_error": 0.038, "cells": 6}, "mean_bond_length_angstrom": {"mean": 1.638, "standard_error": 0.01, "cells": 6}, "formation_energy_ev_per_atom": {"mean": -2.878, "standard_error": 0.002, "cells": 6}, "reuss_lower_bound_on_youngs_modulus_gpa": 55.481, "neighbours": {"Al": {"O": {"number": 4.266, "median_distance_angstrom": 1.783}}, "B": {"O": {"number": 3.11, "median_distance_angstrom": 1.376}}, "O": {"Al": {"number": 0.74, "median_distance_angstrom": 1.783}, "B": {"number": 0.691, "median_distance_angstrom": 1.376}, "Si": {"number": 0.596, "median_distance_angstrom": 1.619}, "Ti": {"number": 0.285, "median_distance_angstrom": 1.932}}, "Si": {"O": {"number": 4.0, "median_distance_angstrom": 1.619}}, "Ti": {"O": {"number": 5.25, "median_distance_angstrom": 1.932}}}, "spectrum": {"note": "Near and below the gap it includes the defect states that so fast a quench leaves.", "photon_energy_ev": [3.2, 3.7, 4.2, 4.7, 5.2, 5.7, 6.2, 6.7, 7.2], "epsilon_2": [0.0, 0.002, 0.012, 0.061, 0.22, 0.47, 0.642, 0.695, 0.694]}, "notes_on_the_results": {"remarks": ["HSE06's highest filled and lowest empty levels at Γ, which may be a defect's, lie 3.46, 3.76, 4.36, 3.83 eV apart in the cells. It puts the six levels on each side of the gap 1.35 eV further apart, on average, than r²SCAN does.", "Tauc's line is fitted to the cells' mean r²SCAN spectrum of independent electrons, raised by that much, where α is 30,000 to 100,000 cm⁻¹. α first reaches 10,000 cm⁻¹ at 4.80 eV and 100,000 cm⁻¹ at 6.15 eV.", "The cells' own indices are 1.565, 1.634, 1.536, 1.554, and those cells' mean density is 2.364 g/cm³."]}, "run_times": ["melt and quench on the learned potential PET-MAD-S 1.6 (with VASP's single points, to correct its pressure), 6 runs (96 to 101 atoms): 5,959 to 6,636 s each on 4 vCPUs (AMD EPYC).", "r²SCAN+rVV10 relaxation in VASP, 6 runs (96 to 101 atoms): 359 to 1,211 s each on 16 vCPUs (AMD EPYC, Intel Xeon).", "r²SCAN response to a field in VASP, 4 runs (96 to 99 atoms): 1,231 to 1,974 s each on 16 vCPUs (AMD EPYC, Intel Xeon).", "r²SCAN response to a field in VASP (again, by damped steps, as the Born charges had missed their sum rule), 3 runs (96 to 99 atoms): 1,518 to 2,927 s each on 16 vCPUs (AMD EPYC, Intel Xeon).", "r²SCAN+rVV10 force constants in VASP, 4 runs (96 to 99 atoms): 507 to 674 s each on 16 vCPUs (AMD EPYC, Intel Xeon).", "r²SCAN+rVV10 elastic constants in VASP, 6 runs (96 to 101 atoms): 1,094 to 1,800 s each on 16 vCPUs (AMD EPYC).", "HSE06 levels in VASP, 4 runs (96 to 99 atoms): 103 to 158 s each on 16 vCPUs (AMD EPYC).", "r²SCAN optical spectrum in VASP, 4 runs (96 to 99 atoms): 501 to 786 s each on 16 vCPUs (AMD EPYC, Intel Xeon)."]}